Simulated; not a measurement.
{"formula": "InVO4", "space_group": "Cmcm", "property": "vacancy", "of": {"defect": "In vacancy", "charge": 0}, "method": {"name": "r²SCAN supercell, relaxed in a fixed cell", "program": "dft", "known_error": "In 25 pure metals the vacancy's energy was 0.3 eV from the measured one on average and up to 1.1 eV off, and five vacancies other than O's in compounds with a gap were 0.2 to 1.1 eV too low; no alloy or metallic compound was checked, and of magnetic compounds only two oxides, whose O vacancies were 0.3 and 0.9 eV too high."}, "notes": ["It is in a supercell of 96 atoms that repeats every 11.5 Å.", "In the compound the chemical potential of In is at most its element's, and wherever it is lower, the vacancy costs less by as much.", "Only the neutral defect was calculated, though in a crystal with a gap a charged one may cost less.", "The remaining notes are on the crystal's structure and ground state.", "In our tests on thirteen oxides of pentavalent V, the gap in r²SCAN was from 13% narrower than the measured one to 30% wider, and more often wider."], "caution": "Some of these results are doubtful; see the notes after them.", "structure": {"cell": {"a": 5.745, "b": 8.523, "c": 6.645}, "sites": [["In", "4a", 0, 0, 0], ["V", "4c", 0, 0.3599, 0.25], ["O", "8f", 0, 0.248, 0.0458], ["O", "8g", 0.2431, 0.9752, 0.25]], "relaxed_in": "r²SCAN", "starting_structure": "a measured one from the Crystallography Open Database"}, "values": {"formation_energy_with_its_atom_put_in_its_element_eV": 9.82, "the_same_with_no_atom_moved_eV": 11.35, "element_as": "tetragonal In (space group I4/mmm)", "change_of_net_moment_muB": 1.0}, "ground_state": {"method": "r²SCAN", "program": "dft", "energy_above_hull_meV_per_atom": 0, "magnetic_order": "none"}, "notes_on_the_results": {"notes": ["Relaxing moves the nearest atoms: 6 O by between 0.52 Å inwards and 0.27 Å outwards. That counts only the distance from the site, and the whole move is up to 1.43 Å. The distances that shorten by 0.4 Å or more, to under 3.6 Å, are 1 O–O from 3.03 to 1.33 Å, 1 O–V from 3.56 to 2.88 Å, 1 O–V from 4.59 to 3.03 Å, 1 In–O from 3.68 to 3.04 Å, 1 O–O from 2.94 to 2.52 Å, 1 O–O from 4.39 to 3.54 Å and 1 more, which may include new bonds.", "The crystal's gap in r²SCAN is 3.60 eV, and the vacancy leaves 1.0 empty states in it, about 0.9 eV above the valence band, and 2.0 empty states in it, about 2.6 eV above the valence band, and 4.0 empty states in it, about 3.1 eV above the valence band. Further empty levels lie down to about 0.2 eV under the conduction band, and its filled levels lie up to about 0.3 eV above the valence band.", "Many real oxides, nitrides and halides trap a hole on one or two anions beside a cation's vacancy, and a functional without exact exchange tends to spread it. So such a vacancy's empty levels may lie much deeper in the gap, and nothing here shows that it is a shallow acceptor.", "A learned potential (PET-OMat) gave DFT its first guess. It also pushed the atoms around this vacancy to look for other minima, and the lowest that it reached in that way led DFT to the form that counts. Such a search can miss a still lower one. Four further starting structures for DFT had a new bond between two of the vacancy's anions. Those gave no clearly lower form. Also relaxed: the same site from a starting structure with bonded anions, 0.35 eV higher (its largest move is O's 1.16 Å, its shortest new contact is O–O at 1.29 Å and its highest filled level lies about 0.3 eV above the valence band); the same site from a starting structure with bonded anions, 0.57 eV higher (its largest move is O's 1.04 Å and its shortest new contact is O–O at 1.31 Å); the same site from its first guess, 0.89 eV higher (its largest move is O's 0.28 Å); the same site from a starting structure with bonded anions, 1.99 eV higher."]}, "run_times": {"this_property": ["The learned potential PET-OMat, relaxations of a supercell with a vacancy (95 atoms, 1 defect position): 96 s on 16 vCPUs (Intel Xeon).", "r²SCAN relaxation in a fixed cell, 13 runs (8 k-points): from 42 s (95 atoms, 7 steps) to 5.3 min (95 atoms, spin-polarised, 12 steps) on 16 vCPUs (AMD EPYC), summing to 28 min.", "r²SCAN single point, 16 runs (95 atoms, spin-polarised): from 43 s to 2.4 min (both of those: 8 k-points) on 16 vCPUs (AMD EPYC), summing to 24 min.", "r²SCAN single point, 2 runs (12 atoms): 3 s (64 k-points) and 6 s (128 k-points) on 4 vCPUs.", "Together these used 14 vCPU-hours.", "Its runs, timed or not, include those on the perfect crystal, but not any shared ones behind its element's energy."]}}